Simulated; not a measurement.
{"formula": "Ti5NbAl2", "space_group": "I4/mmm", "property": "relaxed structure and formation energy", "method": {"name": "r²SCAN", "program": "dft", "known_error": "On alloys and other crystals with few anions or none in our tests, it missed measured formation enthalpies by 0.05 eV per atom and volumes by 1.5% on average. Its competing phases and elements may have used any of our builds. Put on one zero, their energies agreed within 0.13 meV per atom in nine of ten, but about one magnetic run in fifty ended in another state."}, "notes": ["A learned potential took the relaxation's first steps, and DFT finished it. No distortion of lower symmetry was looked for, except any that an order of spins or orbitals brings, so the crystal may be unstable against one.", "The hull is built from a list of measured and predicted phases of these elements, in the same method. Most of those were relaxed by a learned potential and then loosely by DFT, which in a few left the potential's cell as it was.", "In our tests the cohesive energies of 22 transition metals missed by 0.4 eV per atom on average, and a compound carries its elements' errors in proportion.", "The states at the Fermi level are averaged over about 0.1 eV.", "A label such as Ti1 counts that element's sites, in the structure's order.", "The formation energy is relative to ω-Ti (lower in r²SCAN than its usual form), bcc Nb and fcc Al.", "Our list of phases has no other structure of this formula, so none was compared.", "r²SCAN can give a metal moments that are too large, or that the real one lacks, and can choose the wrong order."], "values": {"formation_energy_eV_per_atom": -0.225, "energy_above_hull_meV_per_atom": 73, "cohesive_energy_eV_per_atom": 4.85, "band_gap_eV": 0.0, "states_at_fermi_level_per_eV_per_atom": 0.7, "unenhanced_sommerfeld_coefficient_mJ_per_K2_per_mol_of_atoms": 1.65, "density_g_per_cm3": 4.74, "volume_Å3_per_atom": 16.92, "magnetic_order": "antiferromagnetic", "kind_of_order_is_decided_in_this_method": true, "net_moment_μB_per_formula_unit": 0.0, "dimensions_of_bonding": 3, "is_polar": false, "nearest_neighbours_Å": {"Ti–Nb": 2.79, "Ti–Ti": 2.79, "Ti–Al": 2.81}, "neighbours": {"Ti1": "8 Ti at 2.79 Å, 2 Al at 3.16 Å and 4 Nb at 3.28 Å", "Ti2": "8 Ti at 2.79 to 3.28 Å, 2 Nb at 2.79 Å and 4 Al (2 at 2.81 and 2 at 2.82 Å)", "Nb": "12 Ti (8 at 2.79 and 4 at 3.28 Å) and 2 Al at 3.13 Å", "Al": "9 Ti (4 at 2.81, 4 at 2.82 and 1 at 3.16 Å), 1 Nb at 3.13 Å and 4 Al at 3.28 Å"}, "lowest_mixture_of_other_formulas": [{"formula": "Ti3Al", "space_group": "P6_3/mmc", "share_of_atoms": 0.5, "formation_energy_eV_per_atom": -0.296, "structure_is_from": "the Materials Project"}, {"formula": "Ti2NbAl", "space_group": "Cmcm", "share_of_atoms": 0.5, "formation_energy_eV_per_atom": -0.3, "structure_is_from": "the Materials Project"}], "energy_above_that_mixture_meV_per_atom": 73}, "structure": {"cell": {"a": 4.639, "c": 12.582}, "sites": [["Ti", "2a", 0, 0, 0], ["Ti", "8g", 0, 0.5, 0.1235], ["Nb", "2b", 0, 0, 0.5], ["Al", "4e", 0, 0, 0.2508]], "relaxed_in": "r²SCAN", "before_relaxation": {"source": "a calculated one from the Alexandria database", "space_group": "I4/mmm", "cell": {"a": 4.653, "c": 12.512}, "sites": [["Ti", "2a", 0, 0, 0], ["Ti", "8g", 0, 0.5, 0.1234], ["Nb", "2b", 0, 0, 0.5], ["Al", "4e", 0, 0, 0.25]]}}, "run_times": {"relaxation_and_ground_state": ["The learned potential PET-MAD, first guess at the structure, which DFT may not use (8 atoms): 13 s on 4 vCPUs (AMD EPYC).", "r²SCAN single point, 7 runs (8 atoms): from 11 s (400 k-points, light settings) to 69 s (800 k-points, spin-polarised) on 4 vCPUs (Intel Xeon), summing to 4.0 min.", "r²SCAN single point, 5 runs (spin-polarised): from 9 s (16 atoms, 200 k-points, light settings) to 18 s (16 atoms, 288 k-points, light settings) on 16 vCPUs, summing to 57 s.", "r²SCAN relaxation (8 atoms, 256 k-points, spin-polarised, 6 steps): 29 s on 16 vCPUs (Intel Xeon).", "r²SCAN single point with band energies (16 atoms, 392 k-points, bands at 103 k-points, spin-polarised): 24 s on 16 vCPUs (AMD EPYC).", "Together these used 46 vCPU-minutes."]}}